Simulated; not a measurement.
{"formula": "Cu2MgSiTe4", "space_group": "I-42m", "property": "electronic permittivity and Born charges", "method": {"name": "HSE06 perturbation theory, with the ions held, on the structure from r²SCAN+rVV10", "program": "our DFT code", "known_error": "In our tests of HSE06 on 19 crystals without moments, the electronic permittivity was typically 2% from the measured one, and at worst 35% too low."}, "notes": ["Those differ slightly, which adds to the error of any difference between the runs, and can by itself fail a check.", "The indices and the reflectance, at normal incidence, hold well below the gap and above the vibrations, and the polarisability is by Clausius and Mossotti's relation. A single permittivity is a mean over directions, and the single index and the reflectance follow from the mean electronic permittivity. The principal indices are listed lowest first, and the birefringence is their spread.", "Tensors have x along a and y in the plane of a and b, and a Born tensor is that of the atom at its site's listed position, with a row for each direction of the field.", "The structure's stability wasn't tested in HSE06.", "The values leave out spin–orbit coupling.", "The remaining notes are on the crystal's structure and ground state.", "r²SCAN+rVV10 puts Cu's and Ag's filled d levels too high, so such a compound's gap is typically 0.6 to 1.1 eV too narrow, and can close.", "With spin–orbit coupling a gap in r²SCAN+rVV10 is usually too narrow, so it needn't be nearer the real one than the gap without."], "caution": "Some of these results are doubtful; see the notes after them.", "structure": {"cell": {"a": 6.11, "c": 11.741}, "sites": [["Cu", "4d", 0, 0.5, 0.25], ["Mg", "2a", 0, 0, 0], ["Si", "2b", 0, 0, 0.5], ["Te", "8i", 0.232, 0.232, 0.3667]], "relaxed_in": "r²SCAN+rVV10", "starting_structure": "a calculated one, made by putting other elements into a structure from the Materials Project or the Crystallography Open Database and relaxing it with the learned potential PET-OMat"}, "values": {"electronic_permittivity": 8.13, "refractive_index": 2.85, "principal_refractive_indices": [2.806, 2.806, 2.937], "birefringence": 0.131, "reflectance_below_the_gap": 0.231, "electronic_polarisability_Å3_per_formula_unit": 36.8, "electronic_permittivity_tensor": [[7.88, 0, 0], [0, 7.88, 0], [0, 0, 8.63]], "born_charges_e": [{"site": "Cu", "mean": 0.77, "tensor": [[0.81, -0.09, 0], [0.09, 0.81, 0], [0, 0, 0.69]]}, {"site": "Mg", "mean": 2.11, "tensor": [[2.34, 0, 0], [0, 2.34, 0], [0, 0, 1.67]]}, {"site": "Si", "mean": 2.17, "tensor": [[1.96, 0, 0], [0, 1.96, 0], [0, 0, 2.58]]}, {"site": "Te", "mean": -1.46, "tensor": [[-1.48, -0.42, -0.17], [-0.42, -1.48, -0.17], [0.02, 0.02, -1.41]]}]}, "ground_state": {"method": "r²SCAN+rVV10", "program": "our DFT code", "energy_above_hull_meV_per_atom": 25, "magnetic_order": "none"}, "repeats": [{"of": "the electrons' response", "report": ["Electronic permittivity: no result. By our estimate, VASP's finite fields in HSE06 would take longer for this cell and gap than we allow."]}], "notes_on_the_results": {"notes": ["The field's first k-mesh was too coarse, so HSE06's response is from a finer one.", "Where the gap without exact exchange is narrow or closed, as it is here, HSE06's electronic permittivity can be far off."]}, "run_times": {"this_property": ["Our DFT code, HSE06 single point (8 atoms, 36 k-points): 15 s on 16 vCPUs (AMD EPYC).", "Our DFT code, HSE06 DFPT permittivity and Born charges with their ground state (8 atoms, 36 k-points): 12 min on 16 vCPUs (AMD EPYC).", "Our DFT code, r²SCAN DFPT permittivity and Born charges with their ground state (8 atoms, 36 k-points): 2.5 min on 4 vCPUs (AMD EPYC).", "Our DFT code, r²SCAN DFPT permittivity and Born charges with their ground state (8 atoms, 5×5×5 k-mesh, further k-points of its own for the field's response): 84 s on 4 vCPUs (AMD EPYC).", "Our DFT code, HSE06 DFPT permittivity and Born charges with their ground state (8 atoms, 147 k-points, further k-points of its own for the field's response): 2.1 min on 32 vCPUs (AMD EPYC).", "Together these used 4.7 vCPU-hours."]}}